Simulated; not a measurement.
{"formula": "CuAlSe2", "space_group": "R3m", "property": "electronic permittivity and Born charges", "method": {"name": "HSE06 perturbation theory, with the ions held, on the structure from r²SCAN", "program": "dft", "known_error": "In our tests of HSE06 on 19 crystals without moments, the electronic permittivity was typically 2% from the measured one, and at worst 35% too low."}, "notes": ["HSE06, or a U, can also open a gap in a crystal that is really a metal, and an insulator's response then doesn't apply to it.", "The structure's stability wasn't tested in HSE06.", "The remaining notes are on the crystal's structure and ground state.", "r²SCAN puts Cu's and Ag's filled d levels too high, so such a compound's gap is typically 0.6 to 1.1 eV too narrow, and can close."], "caution": "Some of these results are doubtful; see the notes after them.", "structure": {"cell": {"a": 3.974, "c": 19.153}, "sites": [["Cu", "3a", 0, 0, 0], ["Al", "3a", 0, 0, 0.4798], ["Se", "3a", 0, 0, 0.3599], ["Se", "3a", 0, 0, 0.8664]], "relaxed_in": "r²SCAN", "starting_structure": "a calculated one from the Alexandria database"}, "values": {"electronic_permittivity": null, "refractive_index": null, "principal_refractive_indices": null, "birefringence": null, "reflectance_below_the_gap": null, "electronic_polarisability_Å3_per_formula_unit": null, "electronic_permittivity_tensor": null, "born_charges_e": null}, "ground_state": {"method": "r²SCAN", "program": "dft", "energy_above_hull_meV_per_atom": 99, "magnetic_order": "none"}, "notes_on_the_results": {"notes": ["The numbers that follow are only as calculated, and are too unsure to count as results. In HSE06 the least direct gap is under our limit of 0.3 eV, below which the response to a field may not be converged.", "Electronic permittivity ε∞, with the ions held: 7.17 in the plane of a and b and 7.17 along c, with a mean of 7.17. Well below the gap and above the vibrations, the mean gives a refractive index of 2.677, and the birefringence is 0.001, with the lower index for a field along c.", "Born charges in e, as means over directions: Cu +0.84, Al +2.51 (principal values +2.21, +2.66 and +2.66), Se1 −1.51 (principal values −1.99, −1.27 and −1.27), Se2 −1.84 (principal values −2.27, −2.27 and −0.97).", "The crystal has no gap in r²SCAN, and a separate run found one of 0.22 eV in HSE06.", "Where the gap without exact exchange is narrow or closed, as it is here, HSE06's electronic permittivity can be far off.", "The remaining notes are on the crystal's structure and ground state.", "The crystal lies 99 meV per atom above another structure of this formula, a measured one (COD 1542202) in space group I-42d."]}, "run_times": {"this_property": ["HSE06 single point (4 atoms, 108 k-points): 10 s on 16 vCPUs (Intel Xeon).", "HSE06 DFPT permittivity and Born charges with their ground state (4 atoms, 108 k-points, 2,048-point non-uniform k-mesh for the field's response in a reduced basis, 3×3×3 k-mesh for the exact exchange in that response): 5.0 min on 32 vCPUs (Intel Xeon).", "Together these used 2.7 vCPU-hours."]}}